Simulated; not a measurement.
{"material": "amorphous Ge₃₀S₂₈Te₂₆Se₁₆", "family": "selector and phase-change alloys", "design": {"base": "Te", "second": "Se", "second_percent": 16, "third": "Ge", "third_percent": 30, "fourth": "S", "fourth_percent": 28}, "nominal_atomic_percent": {"Ge": 30.0, "S": 28.0, "Se": 16.0, "Te": 26.0}, "method": "One cell of this glass, which learned potentials quenched from the melt and DFT then relaxed. One cell's values scatter about the glass's. The melts were cooled under a load, which was chosen to bring six trial glasses near their measured densities. So fast a quench leaves more disorder than a real glass has, and the composition may really crystallise or unmix. VASP then calculated the cells in r²SCAN+rVV10 at one k-point, without spin. A cell counts as relaxed if no force is over 0.15 eV/Å. A learned potential proposes how the ions follow a strain or a field, and directions in which it slides are pinned. That can leave one cell's modulus a fifth too high. The moduli are Voigt's averages, an upper bound. Neighbours are counted within 0.4 Å of the sum of their covalent radii but not across four-membered rings, and their means are over the atoms. The mean bond length averages each kind of bond's median. The formation energy is from the elements' crystals and molecules, whose runs had their own cutoff and k-meshes, with no correction. The electrons' responses are plain r²SCAN's. The spectrum is of independent electrons on a finer mesh, with the empty bands raised by HSE06's shift. Tauc's line is fitted where α is 100,000 to 400,000 per cm. The index is at 1550 nm, from that spectrum alone. The index leaves out the defects' absorption, below the Tauc gap or under 0.25 eV in r²SCAN. A nearly gapless cell's index can be a fifth from the others'.", "check_against_measurements": {"summary": "Against measurements on chalcogenide films and glasses, this method's mean error, and its root-mean-square error in a change, were: density 3% low and 4% (32 cases, and 1 with no value); Young's modulus 14% low and 20% (32 cases); index 7% high and 11% (18 cases); dielectric constant κ 4% high and 24% (8 cases, and 2 with no value); Tauc gap 22% low and 29% (27 cases). Over amorphous materials of all sorts, they were 1% high and 2% for 50 bond lengths, and 1% high and 13% for 53 coordination numbers. Between like materials the Tauc gap did no better than predicting no change. There were too few cases to judge dielectric constant κ. No formation energy or thermal conductivity was compared.", "properties": {"density": {"bar": "met", "least_change_taken_as_resolved": "10%"}, "Young's modulus": {"bar": "missed, with an error in a change of 20%, against a bar of 13% and 44% for predicting no change", "least_change_taken_as_resolved": "22%"}, "refractive index": {"bar": "missed, with an error in a change of 11%, against a bar of 3.5% and 22% for predicting no change", "least_change_taken_as_resolved": "13%"}, "mean bond length": {"bar": "missed, with an error in a change of 2.7% among films, against a bar of 2% and 22% for predicting no change", "least_change_taken_as_resolved": "4%"}, "mean coordination number": {"bar": "missed, with an error in a change of 13% (15% among films), against a bar of 10% and 69% for predicting no change", "least_change_taken_as_resolved": "17%"}}, "failed": {"Tauc gap, between like materials": "an error in a change of 29%, against a bar of 9% and 24% for predicting no change"}}, "atoms_in_the_cell": {"Ge": 30, "S": 28, "Se": 16, "Te": 26}, "density_g_per_cm3": 4.115, "youngs_modulus_gpa": 16.577, "mean_coordination": 2.62, "mean_bond_length_angstrom": 2.416, "formation_energy_ev_per_atom": -0.147, "bulk_modulus_gpa": 11.715, "shear_modulus_gpa": 6.557, "failures": [], "structure_from_the_learned_potential": {"cubic_cell_side_angstrom": 14.535, "positions_angstrom": {"Ge": [[5.258, 0.785, 12.031], [2.35, 6.002, 2.523], [7.876, 3.538, 5.81], [11.892, 10.961, 8.969], [5.43, 6.17, 3.514], [7.868, 6.854, 5.168], [1.574, 14.374, 7.674], [7.619, 7.715, 11.66], [11.891, 4.044, 13.953], [0.066, 4.888, 14.532], [0.767, 7.734, 4.893], [8.072, 14.436, 6.746], [9.933, 13.145, 1.396], [7.883, 9.406, 13.423], [6.034, 2.43, 9.045], [10.199, 7.122, 14.251], [4.736, 5.128, 10.473], [8.029, 13.95, 13.664], [1.292, 11.542, 5.555], [6.071, 2.466, 2.555], [5.351, 11.89, 12.343], [2.726, 2.269, 9.939], [11.311, 10.398, 14.382], [13.866, 2.348, 9.568], [3.079, 4.013, 1.254], [11.373, 1.923, 11.088], [10.526, 13.544, 9.064], [13.31, 8.456, 7.938], [9.11, 1.247, 3.65], [4.164, 8.367, 11.2]], "S": [[1.034, 3.713, 10.041], [10.791, 11.152, 1.882], [13.396, 1.055, 11.364], [7.515, 14.535, 4.596], [8.395, 8.109, 0.631], [7.79, 5.891, 3.206], [12.061, 8.336, 0.128], [13.23, 5.453, 12.843], [10.279, 14.159, 6.916], [3.779, 2.451, 11.925], [12.212, 10.166, 6.908], [8.201, 5.398, 6.901], [6.83, 4.062, 10.235], [5.926, 0.386, 9.917], [7.696, 13.039, 1.181], [9.703, 0.507, 10.497], [7.858, 2.053, 7.659], [4.215, 13.673, 13.116], [12.673, 13.032, 9.294], [2.084, 0.153, 9.853], [9.825, 2.891, 4.964], [13.521, 2.964, 0.523], [11.894, 3.433, 9.54], [9.678, 10.678, 12.91], [8.18, 2.202, 1.884], [5.82, 7.612, 5.323], [9.734, 11.457, 9.298], [10.379, 2.889, 12.817]], "Se": [[5.744, 10.312, 14.094], [5.44, 4.125, 0.99], [7.487, 12.639, 11.721], [2.393, 5.754, 4.894], [12.939, 9.238, 10.175], [3.971, 2.947, 7.991], [1.033, 8.218, 7.319], [10.529, 5.146, 0.997], [7.058, 1.561, 13.331], [0.072, 6.426, 1.814], [5.746, 3.24, 4.841], [1.064, 12.062, 7.87], [2.228, 4.688, 13.67], [10.378, 14.096, 13.823], [9.58, 8.466, 5.5], [10.963, 14.474, 3.1]], "Te": [[12.075, 6.226, 7.584], [7.118, 10.937, 5.722], [14.458, 12.822, 0.891], [3.256, 9.824, 5.465], [13.712, 10.586, 4.338], [3.937, 7.822, 1.73], [7.347, 8.567, 9.208], [0.742, 10.461, 2.052], [1.653, 8.999, 13.144], [6.463, 12.693, 7.742], [5.079, 11.231, 3.935], [1.374, 13.768, 4.25], [4.61, 0.338, 2.337], [0.81, 3.521, 5.867], [2.233, 1.591, 1.716], [3.936, 11.215, 10.235], [13.007, 5.901, 5.04], [1.718, 7.324, 10.961], [4.936, 7.295, 8.789], [5.65, 6.348, 12.688], [1.543, 11.356, 11.721], [13.156, 11.896, 13.205], [13.966, 1.352, 7.118], [3.342, 0.315, 5.801], [11.184, 7.808, 3.683], [9.945, 6.638, 11.707]]}}, "structure_relaxed_by_dft": {"cubic_cell_side_angstrom": 14.566, "positions_angstrom": {"Ge": [[5.246, 0.77, 12.019], [2.33, 5.972, 2.567], [7.964, 3.545, 5.829], [11.968, 11.024, 8.985], [5.427, 6.123, 3.552], [7.916, 6.88, 5.152], [1.559, 14.449, 7.662], [7.617, 7.731, 11.691], [11.841, 4.045, 13.969], [0.003, 4.837, 0.042], [0.69, 7.625, 4.934], [8.082, 14.477, 6.738], [9.958, 13.172, 1.366], [7.885, 9.423, 13.453], [6.037, 2.409, 9.079], [10.207, 7.147, 14.307], [4.726, 5.094, 10.529], [8.034, 13.984, 13.669], [1.36, 11.573, 5.53], [6.156, 2.553, 2.499], [5.378, 11.91, 12.322], [2.691, 2.276, 9.977], [11.308, 10.402, 14.437], [13.868, 2.357, 9.599], [3.128, 4.012, 1.253], [11.343, 1.947, 11.09], [10.546, 13.597, 9.082], [13.403, 8.518, 7.99], [9.154, 1.246, 3.631], [4.025, 8.369, 11.201]], "S": [[1.001, 3.742, 10.1], [10.817, 11.182, 1.905], [13.367, 1.071, 11.397], [7.547, 0.002, 4.57], [8.397, 8.13, 0.646], [7.828, 5.916, 3.19], [12.085, 8.344, 0.14], [13.215, 5.471, 12.913], [10.292, 14.201, 6.926], [3.741, 2.433, 11.966], [12.324, 10.21, 6.93], [8.346, 5.407, 6.889], [6.817, 4.0, 10.339], [5.85, 0.336, 9.892], [7.722, 13.07, 1.16], [9.677, 0.517, 10.514], [7.873, 2.053, 7.682], [4.263, 13.681, 13.158], [12.709, 13.12, 9.294], [2.015, 0.172, 9.867], [9.898, 2.871, 4.967], [13.441, 2.915, 0.499], [11.895, 3.453, 9.543], [9.677, 10.708, 12.956], [8.263, 2.207, 1.842], [5.848, 7.589, 5.357], [9.794, 11.492, 9.321], [10.314, 2.93, 12.801]], "Se": [[5.733, 10.329, 14.086], [5.503, 4.198, 0.922], [7.527, 12.651, 11.717], [2.424, 5.69, 4.95], [13.078, 9.353, 10.22], [3.965, 2.986, 8.044], [1.07, 8.206, 7.332], [10.481, 5.149, 1.001], [7.064, 1.559, 13.296], [0.008, 6.287, 1.939], [5.859, 3.266, 4.827], [1.079, 12.125, 7.84], [2.165, 4.698, 13.723], [10.395, 14.14, 13.825], [9.617, 8.511, 5.517], [10.998, 14.49, 3.076]], "Te": [[12.082, 6.323, 7.748], [7.196, 10.968, 5.625], [14.357, 12.918, 0.893], [3.296, 9.814, 5.444], [13.825, 10.599, 4.299], [3.824, 7.848, 1.738], [7.281, 8.599, 9.263], [0.824, 10.606, 2.008], [1.748, 8.957, 13.199], [6.523, 12.662, 7.679], [5.094, 11.225, 3.89], [1.501, 13.792, 4.211], [4.655, 0.421, 2.588], [0.78, 3.579, 5.915], [2.549, 1.477, 1.162], [3.872, 11.294, 10.257], [13.011, 5.737, 5.255], [1.579, 7.259, 11.028], [4.933, 7.243, 8.791], [5.611, 6.4, 12.71], [1.588, 11.384, 11.851], [13.141, 11.884, 13.247], [13.928, 1.354, 7.154], [3.323, 0.478, 5.827], [11.253, 7.767, 3.769], [9.973, 6.703, 11.752]]}}, "run_times": ["melt and quench on a learned NEP in LAMMPS, and an anneal on PET-MAD-S 1.6, 6 runs (100 atoms): 1,088 to 1,120 s each on 4 vCPUs (AMD EPYC).", "r²SCAN+rVV10 relaxation in VASP, 6 runs (100 atoms): 796 to 1,844 s each on 16 vCPUs (AMD EPYC, Intel Xeon).", "r²SCAN response to a field in VASP, 3 runs (100 atoms): 1,380 to 3,245 s each on 16 vCPUs (AMD EPYC, Intel Xeon).", "r²SCAN+rVV10 force constants in VASP, 3 runs (100 atoms): 660 to 871 s each on 16 vCPUs (AMD EPYC, Intel Xeon).", "r²SCAN+rVV10 elastic constants in VASP, 6 runs (100 atoms): 1,199 to 1,787 s each on 16 vCPUs (AMD EPYC, Intel Xeon).", "HSE06 levels in VASP, 4 runs (100 atoms): 194 to 232 s each on 16 vCPUs (AMD EPYC, Intel Xeon).", "r²SCAN optical spectrum in VASP, 4 runs (100 atoms): 461 to 1,693 s each on 16 vCPUs (AMD EPYC, Intel Xeon).", "r²SCAN response to a field in VASP, with no result: 7,849 s on 16 vCPUs (AMD EPYC)."]}